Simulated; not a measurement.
{"formula": "AgCr5S8", "space_group": "P2_1/m", "property": "altermagnetism and spin splitting", "method": {"name": "r²SCAN", "program": "dft", "known_error": "Its classing of a given order agreed with a second analysis for all 137 antiferromagnets in our tests, so it is as sure as the calculated order and structure."}, "notes": ["These values belong to the calculated collinear order, which may well not be the real one, and another order would have others.", "The remaining notes are on the crystal's structure and ground state.", "r²SCAN can choose the wrong magnetic order, or give one to a crystal that really has none."], "caution": "Some of these results are doubtful; see the notes after them.", "values": {"is_altermagnet": false, "largest_spin_moment_within_a_sphere_μB": 2.68, "best_other_order_less_best_altermagnet_meV_per_magnetic_atom": null}, "structure": {"cell": {"a": 5.951, "b": 6.94, "c": 12.467, "beta": 97.01}, "sites": [["Ag", "2e", 0.3515, 0.25, 0.5308], ["Cr", "2a", 0, 0, 0], ["Cr", "2e", 0.4584, 0.25, 0.7799], ["Cr", "2e", 0.5441, 0.25, 0.2221], ["Cr", "4f", 0.0788, 0.502, 0.2346], ["S", "2e", 0.1291, 0.25, 0.8859], ["S", "2e", 0.2587, 0.25, 0.3374], ["S", "2e", 0.7428, 0.25, 0.6597], ["S", "2e", 0.8708, 0.25, 0.115], ["S", "4f", 0.2512, -0.0006, 0.6764], ["S", "4f", 0.3582, 0.0008, 0.1116]], "relaxed_in": "r²SCAN", "starting_structure": "a calculated one from the Materials Project"}, "ground_state": {"method": "r²SCAN", "program": "dft", "energy_above_hull_meV_per_atom": 22, "magnetic_order": "antiferromagnetic", "kind_of_order_is_decided_in_this_method": false}, "notes_on_the_results": {"notes": ["In the calculated order, spins are opposed in all of the Cr1–Cr4 pairs at 2.90 Å and in all of the Cr2–Cr4 pairs at 3.27 Å. An element's sites are numbered as they come in the structure. The real crystal's pattern can be another.", "It isn't an altermagnet, since a translation takes one spin's atoms to the other's, which makes the two spins' bands the same at every k-point. Of the orders that were searched, the best altermagnet lies within 1 meV per Cr of it, which is too close to rank. That compares the best order of each sort on the structure and k-points of the search's rougher runs, and so leaves out what each gains by relaxing.", "The remaining notes are on the crystal's structure and ground state.", "The magnetic order is undecided, since the lowest states are too close to rank with confidence.", "Against the structure on which the magnetic orders were first compared, the lowest one's relaxation strains the crystal by up to 1.2% and shifts atoms by up to 0.10 Å.", "Without a U, the gap in r²SCAN of a compound with moments on an open d shell can be several times too narrow."]}}